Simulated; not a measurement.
{"formula": "BiGaO2S", "space_group": "P4mm", "property": "band gap", "method": {"name": "HSE06, without phonons or spin–orbit coupling, but for the values that name the coupling", "program": "dft", "known_error": "In our tests on 150 semiconductors to which it gave 1 to 4 eV, HSE06 missed the measured gap by 0.3 eV on average, and was up to about 1 eV too narrow in ionic ones."}, "notes": ["The change that spin–orbit coupling makes to the gap is from HSE06 made self-consistent with it.", "In our tests on 16 gaps under 4 eV, HSE06 with the coupling was 0.2 eV narrower than measured on average, and it can be 1 eV narrower in an ionic crystal."], "values": {"band_gap_eV": 2.41, "gap_type": "indirect", "valence_top_at": "X", "conduction_bottom_at": "Γ", "least_direct_gap_eV": 3.42, "least_direct_gap_at": "Γ", "band_gap_with_spin_orbit_eV": 2.3, "least_direct_gap_with_spin_orbit_eV": 3.2}, "structure": {"cell": {"a": 3.781, "c": 5.647}, "sites": [["Bi", "1a", 0, 0, 0], ["Ga", "1b", 0.5, 0.5, 0.3658], ["O", "2c", 0.5, 0, 0.246], ["S", "1b", 0.5, 0.5, 0.7605]], "relaxed_in": "r²SCAN", "starting_structure": "a calculated one from the Open Quantum Materials Database"}, "ground_state": {"method": "r²SCAN", "program": "dft", "energy_above_hull_meV_per_atom": 73, "band_gap_eV": 1.81, "band_gap_with_spin_orbit_eV": 1.73, "magnetic_order": "none"}, "run_times": {"this_property": ["HSE06 single point with band energies, 2 runs (5 atoms): 6 s (75 k-points, bands at 1 k-point) and 9 s (108 k-points, bands at 3 k-points) on 16 vCPUs (AMD EPYC).", "HSE06+SOC single point with band energies (5 atoms, 75 k-points, bands at 1 k-point): 19 s on 16 vCPUs (AMD EPYC).", "Together these used 9.1 vCPU-minutes."]}}